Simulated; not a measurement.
{"formula": "ScGeMoO6", "space_group": "P4_2nm", "property": "magnetic ordering temperature, exchange couplings and magnons", "method": {"name": "r²SCAN+U (U = 2.7 eV on Mo) fit to collinear orders' energies, with a classical Monte Carlo", "program": "The DFT code and UppASD 6.0.2", "known_error": "On oxides and fluorides with a U it was mostly too low, and came within a quarter of the measured ordering temperature for 7 of 9 in our first test but only 1 of 11 in a second, where it gave 0.1 to 2 times the measured one, and it was far too high for a ferromagnetic iodide."}, "notes": ["These values belong to the calculated collinear order, which may well not be the real one, and another order would have others.", "The couplings are from the energies of collinear orders, with the relaxed crystal held. 14 runs were made, in cells of up to 36 atoms. The k-meshes have 24 to 75 points.", "The magnons are from linear spin-wave theory without anisotropy.", "The Curie–Weiss temperature is much rougher than an ordering temperature, and can have the wrong sign where couplings compete.", "A coupling's neighbours are the number of such pairs that an atom of its first site has, on average.", "With the same couplings, quantum spins S would have mean-field and Curie–Weiss temperatures (S + 1)/S times as large as these classical ones.", "With a U the couplings and magnons may still be too strong. Classical spins order too low, which can hide that in the temperature.", "The remaining notes are on the crystal's structure and ground state.", "The gap in r²SCAN+U may be too narrow, but a U on Mo or W can also open a gap in a crystal that is really a metal.", "r²SCAN+U can choose the wrong magnetic order, or give one to a crystal that really has none.", "A U can give moments to a compound with one d electron that really has none, as it does the metal SrVO₃, and VO₂, whose ions really pair."], "structure": {"cell": {"a": 4.59, "c": 9.198}, "sites": [["Sc", "2a", 0, 0, 0], ["Ge", "2a", 0, 0, 0.3373], ["Mo", "2a", 0, 0, 0.6687], ["O", "4c", 0.1839, 0.1839, 0.4988], ["O", "4c", 0.2036, 0.2036, 0.1845], ["O", "4c", 0.2101, 0.2101, 0.8319]], "relaxed_in": "r²SCAN+U (U = 2.7 eV on Mo)", "starting_structure": "a calculated one from the Alexandria database"}, "values": {"neel_temperature_K": 16, "mean_field_temperature_K": 24, "curie_weiss_temperature_K": -27, "model_keeps_the_order": true, "magnon_bandwidth_meV": 14, "fastest_magnon_speed_km_per_s": 9.0, "slowest_magnon_speed_km_per_s": 4.0, "mean_spins_with_what_they_induce_μB": {"Mo": 1.0}, "chief_couplings": [{"pair": "Mo–Mo", "distance_Å": 4.59, "neighbours": 4, "spins": "parallel", "J_meV": 0.07}, {"pair": "Mo–Mo", "distance_Å": 5.63, "neighbours": 4, "spins": "opposed", "J_meV": -1.6}, {"pair": "Mo–Mo", "distance_Å": 5.63, "neighbours": 4, "spins": "opposed", "J_meV": -0.06}, {"pair": "Mo–Mo", "distance_Å": 6.49, "neighbours": 2, "spins": "parallel", "J_meV": -0.27}, {"pair": "Mo–Mo", "distance_Å": 9.2, "neighbours": 2, "spins": "parallel", "J_meV": -0.05}]}, "ground_state": {"method": "r²SCAN+U", "program": "dft", "energy_above_hull_meV_per_atom": 51, "magnetic_order": "antiferromagnetic"}, "notes_on_the_results": {"notes": ["They are fitted to E = −Σ J e·e over pairs of unit vectors, so a positive J favours parallel spins. There are 5 couplings, out to 9.2 Å, which take in those of longer bonds. The fit has no separate term for 4 bonds within that reach, the shortest at 6.49 Å, so their couplings are either missing or taken in by others. The fit misses the energies by 0.01 meV per spin, where those energies span 6.7 meV per spin.", "All of one atom's couplings add up to: Mo +6.29 meV. In such a sum each counts as positive where it favours this order. In the model, parallel spins lie 6.7 meV per spin above this order, with the structure held.", "In the model this order is stable against every small turn, so no spiral, canting or other order lies lower."]}, "run_times": {"this_property": ["r²SCAN+U single point, 9 runs (spin-polarised): from 16 s (18 atoms, 75 k-points) to 51 s (36 atoms, 36 k-points) on 4 vCPUs (AMD EPYC), summing to 6.0 min.", "r²SCAN+U single point, 5 runs (36 atoms, spin-polarised): from 14 s (24 k-points) to 21 s (32 k-points) on 16 vCPUs, summing to 89 s.", "UppASD, classical Heisenberg Monte Carlo temperature scan with the model's ground state and spin waves (2 spins and 16 couplings per cell, supercells of some thousands of spins): 29 s on 16 vCPUs (AMD EPYC).", "Together these used 55 vCPU-minutes."]}}